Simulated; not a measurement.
{"material": "RuAl(110) on KBr(110) (rock salt structure)", "family": "metal films on oxides and halides", "design": {"metal": "RuAl(110)", "substrate": "KBr(110)"}, "interface": "RuAl(110) on KBr(110) (rock salt structure)", "metal_structure": "caesium chloride", "model": "A clean film on a clean face, at 0 K. It is strained to a common cell with at least six of its atoms to a layer, and never to a smaller one or a multiple of that, even where the two lattices match, so it usually meets the face at many different sites. The work of adhesion is the work to part them, or twice the metal's surface energy if that is less. The contact angle follows from it by the Young–Dupré equation.", "method": "r²SCAN+rVV10 with PAW at 450 eV, in the DFT code. The learned potential PET-MAD searched for the face's reconstruction and the film's placing, and DFT relaxed the lowest that it found, with the ceramic's lower half held and the film's outer layers rigid. There is no dipole correction. Each material's crystal and surface energy, and an insulator's band edges, were calculated once beforehand, and aren't among this design's timed runs.", "check_against_measurements": {"summary": "The work of adhesion was compared with published wetting, mostly read at second hand (Harding 1970, Ogino 1973, Li 1992, Gladkikh 2015, and others). Nearly all is of liquid drops, whose works were divided by 0.78, the median ratio of the liquids' measured tensions to the calculated surface energies. On 46 pairs, changes were 0.73 J/m² off, against 0.84 for predicting none, but changes of substrate alone were no better than predicting none, and Fe, Co and Ni on silica came out about 1 J/m² too low. So the least change is supported only for a change of metal. A single contact angle, fitted to all pairs, does better, at 0.60. Pairs that reacted in the laboratory were left out, though some are allowed here, such as Ti on MgO. The angle was not scored, and the height and the barrier are unchecked. Three pairs that were found later, on Y₂O₃ and BaTiO₃, were missed by 0.4 to 0.6 J/m², and leave those figures nearly as they are. Only 16 of the listed crystals were compared, so the rest are unchecked, as are films of Sb, Bi and compounds.", "properties": {"work of adhesion": {"bar": "missed, with an error in a change of 0.73 J/m² where at most 0.45 was allowed, and 73% of signs right where 80% were needed", "least_change_taken_as_resolved": "0.8 J/m²"}}, "failed": {"a work of adhesion's change between two substrates": "an error in a change of 0.68 J/m², against a bar of 0.45 and 0.60 for predicting no change"}}, "known_limit": "The work to part is the strained film's, while the metal's surface energy is the unstrained one. The contact angle, the cap on the work of adhesion and any interface energy therefore mix the two, and may be biased where the strain changes the film's area by over 5%, as it does in this cell. The size of that bias wasn't calculated.", "warnings": ["The film is perfectly ordered, and none of its elements is let gather at a face. Its contact angle is only formal."], "work_of_adhesion_J_per_m2": 0.53, "work_to_part_J_per_m2": 0.53, "work_to_part_before_sides_relax_J_per_m2": 0.64, "work_to_part_by_PET_MAD_J_per_m2": 0.31, "given_back_as_sides_relax_J_per_m2": {"film": 0.04, "ceramic": 0.07}, "contact_angle_degrees": 144, "metal_surface_energy_J_per_m2": 2.7, "ceramic_surface_energy_mean_of_both_faces_J_per_m2": 0.32, "first_layer_above_highest_ceramic_atom_angstrom": 2.74, "first_layer_to_nearest_ceramic_atom": {"Al–Br": {"least_angstrom": 3.34, "mean_angstrom": 3.75, "film_atoms": 9, "film_atoms_near_the_least": 5, "near_means_within_angstrom": 0.35}, "Al–K": {"least_angstrom": 3.38, "mean_angstrom": 3.85, "film_atoms": 9, "film_atoms_near_the_least": 4, "near_means_within_angstrom": 0.35}, "Ru–Br": {"least_angstrom": 2.71, "mean_angstrom": 3.44, "film_atoms": 9, "film_atoms_near_the_least": 4, "near_means_within_angstrom": 0.35}, "Ru–K": {"least_angstrom": 3.18, "mean_angstrom": 3.85, "film_atoms": 9, "film_atoms_near_the_least": 2, "near_means_within_angstrom": 0.35}}, "in_the_top_angstrom_of_a_cell_of_the_bare_face": "1 Br and 1 K", "area_angstrom2": 120.9, "film_principal_strains": [0.035, 0.035], "angle_as_laid_between_film_shortest_in_plane_bond_and_face_shortest_repeat_degrees": 15.8, "k_mesh": [3, 2, 1], "electron_barrier_with_HSE06_edges_eV": 2.01, "ceramic_HSE06_gap_on_its_mesh_eV": 5.69, "barrier_range_over_the_middle_atoms_eV": 0.62, "barrier_definition": "The bulk's HSE06 conduction edge, lined up on the electrostatic potential at the slab's middle atoms, less the slab's r²SCAN+rVV10 Fermi level. The range is the span of those atoms' line-ups. That span is between single sites of a thin, relaxed slab, and isn't the mean's error. In 173 test designs the innermost atoms alone moved the mean by at most about 0.25 eV.", "bulk_HSE06_and_r2SCAN_edges_seconds_on_16_CPUs": 6, "crystals": ["KBr is indexed in Fm-3m, with a = 6.537 Å, as DFT relaxed it. It started from the Crystallography Open Database's entry 9008650, which PET-MAD relaxed first.", "RuAl is indexed in Pm-3m, with a = 2.977 Å, as DFT relaxed it. It started from the Crystallography Open Database's entry 1527371, which PET-MAD relaxed first."], "structure_relaxed_by_PET_MAD": {"cell_angstrom": [[9.244, 0.0, 0.0], [0.0, 13.073, 0.0], [0.0, 0.0, 27.232]], "elements": ["Br", "Br", "Br", "Br", "K", "K", "K", "K", "Br", "Br", "Br", "Br", "K", "K", "K", "K", "Br", "Br", "Br", "Br", "K", "K", "K", "K", "Br", "Br", "Br", "Br", "K", "K", "K", "K", "Al", "Al", "Al", "Al", "Al", "Al", "Al", "Al", "Al", "Ru", "Ru", "Ru", "Ru", "Ru", "Ru", "Ru", "Ru", "Ru", "Al", "Al", "Al", "Al", "Al", "Al", "Al", "Al", "Al", "Ru", "Ru", "Ru", "Ru", "Ru", "Ru", "Ru", "Ru", "Ru", "Al", "Al", "Al", "Al", "Al", "Al", "Al", "Al", "Al", "Ru", "Ru", "Ru", "Ru", "Ru", "Ru", "Ru", "Ru", "Ru", "Al", "Al", "Al", "Al", "Al", "Al", "Al", "Al", "Al", "Ru", "Ru", "Ru", "Ru", "Ru", "Ru", "Ru", "Ru", "Ru"], "positions_angstrom": [[0.005, 3.266, 5.5], [0.005, 9.803, 5.5], [4.627, 3.266, 5.5], [4.627, 9.803, 5.5], [9.241, 13.068, 5.529], [9.241, 6.532, 5.529], [4.619, 13.068, 5.529], [4.619, 6.532, 5.529], [2.311, 0.0, 7.754], [2.311, 6.537, 7.754], [6.933, 0.0, 7.754], [6.933, 6.537, 7.754], [2.311, 3.268, 7.754], [2.311, 9.805, 7.754], [6.933, 3.268, 7.754], [6.933, 9.805, 7.754], [0.045, 3.277, 10.082], [-0.04, 9.832, 10.158], [4.666, 3.222, 10.196], [4.58, 9.787, 10.117], [-0.101, -0.013, 10.035], [0.151, 6.572, 10.223], [4.564, -0.033, 10.08], [4.739, 6.515, 10.257], [1.207, 13.421, 12.839], [2.557, 6.964, 12.716], [6.096, 12.61, 12.841], [7.374, 6.188, 12.715], [2.34, 3.52, 12.438], [2.259, 10.195, 12.468], [7.108, 2.892, 12.436], [6.855, 9.478, 12.461], [6.258, 3.916, 15.62], [2.179, 2.442, 15.647], [7.345, 0.998, 15.606], [5.236, 6.817, 15.603], [1.096, 5.358, 15.591], [4.236, 9.711, 15.582], [9.372, 8.251, 15.575], [3.207, 12.614, 15.611], [8.334, 11.182, 15.589], [8.842, 3.176, 15.563], [4.758, 1.744, 15.561], [0.657, 0.263, 15.44], [7.775, 6.108, 15.405], [3.673, 4.614, 15.575], [6.813, 9.003, 15.592], [2.713, 7.498, 15.403], [5.723, 11.935, 15.416], [1.654, 10.43, 15.59], [8.311, 4.661, 17.541], [4.223, 3.175, 17.579], [9.37, 1.702, 17.556], [7.315, 7.506, 17.555], [3.179, 6.115, 17.548], [6.264, 10.476, 17.552], [2.183, 8.948, 17.548], [5.261, 0.248, 17.55], [1.132, 11.915, 17.561], [6.799, 2.451, 17.608], [2.689, 0.992, 17.615], [7.827, 12.62, 17.596], [5.755, 5.361, 17.605], [1.641, 3.91, 17.612], [4.739, 8.268, 17.6], [0.619, 6.808, 17.59], [3.71, 11.157, 17.6], [8.845, 9.711, 17.599], [6.277, 3.903, 19.627], [2.169, 2.45, 19.627], [7.304, 0.998, 19.627], [5.25, 6.808, 19.627], [1.142, 5.355, 19.627], [4.223, 9.713, 19.627], [9.359, 8.26, 19.627], [3.196, 12.618, 19.627], [8.332, 11.166, 19.627], [8.845, 3.176, 19.627], [4.737, 1.724, 19.627], [0.628, 0.271, 19.627], [7.818, 6.082, 19.627], [3.71, 4.629, 19.627], [6.791, 8.987, 19.627], [2.682, 7.534, 19.627], [5.764, 11.892, 19.627], [1.655, 10.439, 19.627], [8.332, 4.629, 21.732], [4.223, 3.176, 21.732], [9.359, 1.724, 21.732], [7.304, 7.534, 21.732], [3.196, 6.082, 21.732], [6.277, 10.439, 21.732], [2.169, 8.987, 21.732], [5.25, 0.271, 21.732], [1.142, 11.892, 21.732], [6.791, 2.45, 21.732], [2.682, 0.998, 21.732], [7.818, 12.618, 21.732], [5.764, 5.355, 21.732], [1.655, 3.903, 21.732], [4.737, 8.26, 21.732], [0.628, 6.808, 21.732], [3.71, 11.166, 21.732], [8.845, 9.713, 21.732]]}, "structure_relaxed_by_DFT": {"cell_angstrom": [[9.244, 0.0, 0.0], [0.0, 13.073, 0.0], [0.0, 0.0, 27.232]], "elements": ["Br", "Br", "Br", "Br", "K", "K", "K", "K", "Br", "Br", "Br", "Br", "K", "K", "K", "K", "Br", "Br", "Br", "Br", "K", "K", "K", "K", "Br", "Br", "Br", "Br", "K", "K", "K", "K", "Al", "Al", "Al", "Al", "Al", "Al", "Al", "Al", "Al", "Ru", "Ru", "Ru", "Ru", "Ru", "Ru", "Ru", "Ru", "Ru", "Al", "Al", "Al", "Al", "Al", "Al", "Al", "Al", "Al", "Ru", "Ru", "Ru", "Ru", "Ru", "Ru", "Ru", "Ru", "Ru", "Al", "Al", "Al", "Al", "Al", "Al", "Al", "Al", "Al", "Ru", "Ru", "Ru", "Ru", "Ru", "Ru", "Ru", "Ru", "Ru", "Al", "Al", "Al", "Al", "Al", "Al", "Al", "Al", "Al", "Ru", "Ru", "Ru", "Ru", "Ru", "Ru", "Ru", "Ru", "Ru"], "positions_angstrom": [[0.005, 3.266, 5.5], [0.005, 9.803, 5.5], [4.627, 3.266, 5.5], [4.627, 9.803, 5.5], [9.241, 13.068, 5.529], [9.241, 6.532, 5.529], [4.619, 13.068, 5.529], [4.619, 6.532, 5.529], [2.311, 0.0, 7.754], [2.311, 6.537, 7.754], [6.933, 0.0, 7.754], [6.933, 6.537, 7.754], [2.311, 3.268, 7.754], [2.311, 9.805, 7.754], [6.933, 3.268, 7.754], [6.933, 9.805, 7.754], [0.039, 3.276, 10.081], [-0.043, 9.831, 10.168], [4.672, 3.222, 10.194], [4.585, 9.792, 10.138], [-0.14, -0.015, 10.053], [0.144, 6.571, 10.228], [4.504, -0.025, 10.103], [4.781, 6.514, 10.303], [1.318, 13.36, 12.788], [2.546, 6.871, 12.683], [6.143, 12.734, 12.791], [7.312, 6.252, 12.677], [2.324, 3.482, 12.404], [2.254, 10.108, 12.46], [7.106, 2.937, 12.417], [6.859, 9.576, 12.468], [6.265, 3.922, 15.596], [2.178, 2.444, 15.622], [7.369, 1.003, 15.594], [5.239, 6.812, 15.587], [1.083, 5.352, 15.572], [4.243, 9.715, 15.551], [9.39, 8.262, 15.554], [3.221, 12.614, 15.595], [8.331, 11.171, 15.57], [8.843, 3.175, 15.551], [4.759, 1.734, 15.53], [0.664, 0.248, 15.413], [7.787, 6.126, 15.385], [3.685, 4.623, 15.545], [6.808, 8.983, 15.59], [2.7, 7.468, 15.386], [5.757, 11.961, 15.399], [1.66, 10.445, 15.584], [8.312, 4.663, 17.536], [4.226, 3.173, 17.56], [9.377, 1.698, 17.547], [7.319, 7.499, 17.558], [3.183, 6.11, 17.546], [6.262, 10.484, 17.543], [2.191, 8.945, 17.54], [5.265, 0.251, 17.544], [1.134, 11.921, 17.561], [6.799, 2.454, 17.588], [2.697, 0.993, 17.592], [7.831, 12.619, 17.577], [5.752, 5.36, 17.588], [1.648, 3.911, 17.59], [4.745, 8.269, 17.576], [0.623, 6.81, 17.569], [3.709, 11.155, 17.577], [8.848, 9.711, 17.576], [6.279, 3.904, 19.61], [2.17, 2.451, 19.61], [7.306, 0.999, 19.61], [5.252, 6.809, 19.61], [1.143, 5.357, 19.61], [4.225, 9.714, 19.61], [9.36, 8.262, 19.61], [3.198, 12.62, 19.61], [8.333, 11.167, 19.61], [8.847, 3.178, 19.61], [4.738, 1.725, 19.61], [0.63, 0.272, 19.61], [7.82, 6.083, 19.61], [3.711, 4.63, 19.61], [6.792, 8.988, 19.61], [2.684, 7.535, 19.61], [5.765, 11.893, 19.61], [1.657, 10.44, 19.61], [8.333, 4.63, 21.715], [4.225, 3.178, 21.715], [9.36, 1.725, 21.715], [7.306, 7.535, 21.715], [3.198, 6.083, 21.715], [6.279, 10.441, 21.715], [2.17, 8.988, 21.715], [5.252, 0.272, 21.715], [1.143, 11.893, 21.715], [6.793, 2.451, 21.715], [2.684, 0.999, 21.715], [7.82, 12.619, 21.715], [5.765, 5.356, 21.715], [1.657, 3.904, 21.715], [4.738, 8.262, 21.715], [0.63, 6.809, 21.715], [3.711, 11.167, 21.715], [8.847, 9.714, 21.715]]}, "notes_on_the_results": {"warnings": ["The ceramic's top, from which the height is taken, is at its highest Br, and 0.35 Å above the bare face's. Of the atoms in its outer 1 Å, 4 of 4 Br have risen by 0.26 to 0.41 Å and 3 of 4 K have risen by 0.10 to 0.14 Å. The rest have kept their heights within 0.1 Å."]}, "run_times": ["search of a film's placings with PET-MAD (104 atoms): 54 s on 16 vCPUs (Intel Xeon).", "r²SCAN+rVV10 relaxation of a slab, 5 runs (32 to 104 atoms): 17 to 123 s each on 16 vCPUs (AMD EPYC).", "r²SCAN+rVV10 levels of a slab (104 atoms): 54 s on 16 vCPUs (Intel Xeon)."]}